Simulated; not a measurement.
{"material": "amorphous Ta₅₉Si₃₁Sr₁₀ oxide", "family": "amorphous high-κ oxides", "design": {"base": "Ta", "second": "Sr", "second_percent": 10, "third": "Si", "third_percent": 31, "fourth": null, "fourth_percent": 0, "nitrogen": 0}, "nominal_atomic_percent": {"O": 68.7, "Si": 9.7, "Sr": 3.13, "Ta": 18.47}, "method": "One cell of this glass, which learned potentials quenched from the melt and DFT then relaxed. One cell's values scatter about the glass's. Springs kept the hot anions from pairing. So fast a quench leaves more disorder than a real glass has, and the composition may really crystallise or unmix. VASP then calculated the cells in r²SCAN+rVV10 at one k-point, without spin. A cell counts as relaxed if no force is over 0.15 eV/Å. A learned potential proposes how the ions follow a strain or a field, and directions in which it slides are pinned. That can leave one cell's modulus a fifth too high. The moduli are Voigt's averages, an upper bound. Neighbours are counted within 1.32 times the cation's usual distance to its three nearest anions, and their means are over the cations. The mean bond length averages each kind of bond's median. The formation energy is from the elements' crystals and molecules, whose runs had their own cutoff and k-meshes, with no correction. The electrons' responses are plain r²SCAN's. The spectrum is of independent electrons on a finer mesh, with the empty bands raised by HSE06's shift. Tauc's line is fitted where α is 30,000 to 200,000 per cm, and no gap is given where it ends well below the cells' lowest transitions. The index is at 633 nm, from ε∞ in a finite field, with that spectrum's dispersion.", "check_against_measurements": {"summary": "Against measurements on dense films and bulk glasses of oxides and oxynitrides, this method's mean error, and its root-mean-square error in a change, were: density 1% low and 5% (45 cases); Young's modulus 18% low and 21% (29 cases); index 1% high and 3% (34 cases); dielectric constant κ 3% low and 37% (76 cases); Tauc gap 13% low and 23% (31 cases, and 1 with no value). Over amorphous materials of all sorts, they were 1% high and 2% for 50 bond lengths, and 1% high and 13% for 53 coordination numbers. No formation energy or thermal conductivity was compared.", "properties": {"density": {"bar": "met", "least_change_taken_as_resolved": "12%"}, "Young's modulus": {"bar": "missed, with an error in a change of 21% (23% among films), against a bar of 11% and 64% for predicting no change", "least_change_taken_as_resolved": "26%"}, "refractive index": {"bar": "missed, with an error in a change of 4.1% among films, against a bar of 3.5% and 19% for predicting no change", "least_change_taken_as_resolved": "7%"}, "dielectric constant κ": {"bar": "missed, with an error in a change of 37% (45% among films), against a bar of 15% and 90% for predicting no change", "least_change_taken_as_resolved": "57%"}, "Tauc gap": {"bar": "missed, with an error in a change of 23%, against a bar of 9% and 39% for predicting no change", "least_change_taken_as_resolved": "26%"}, "mean bond length": {"bar": "missed, with an error in a change of 2.7% among films, against a bar of 2% and 22% for predicting no change", "least_change_taken_as_resolved": "4%"}, "mean coordination number": {"bar": "missed, with an error in a change of 13% (15% among films), against a bar of 10% and 69% for predicting no change", "least_change_taken_as_resolved": "17%"}}}, "atoms_in_the_cell": {"O": 68, "Si": 10, "Sr": 3, "Ta": 18}, "density_g_per_cm3": 5.646, "youngs_modulus_gpa": 82.702, "mean_coordination": 5.129, "mean_bond_length_angstrom": 1.933, "formation_energy_ev_per_atom": -3.045, "bulk_modulus_gpa": 59.557, "shear_modulus_gpa": 32.597, "failures": [], "structure_from_the_learned_potential": {"cubic_cell_side_angstrom": 11.315, "positions_angstrom": {"O": [[9.659, 8.628, 10.605], [4.219, 1.571, 9.452], [5.224, 4.003, 7.138], [6.76, 8.273, 4.563], [7.539, 0.22, 10.019], [6.221, 6.152, 6.041], [3.536, 3.727, 10.725], [10.192, 3.95, 5.388], [2.008, 0.036, 9.867], [8.488, 4.139, 9.821], [9.918, 6.713, 7.202], [6.534, 2.493, 8.834], [6.966, 3.751, 5.197], [7.97, 6.811, 9.277], [9.94, 1.889, 10.595], [3.61, 0.522, 3.485], [0.016, 9.517, 2.541], [1.067, 1.192, 3.136], [10.771, 7.085, 1.501], [2.051, 4.158, 1.524], [4.851, 8.403, 6.288], [8.2, 11.293, 1.35], [0.332, 8.104, 8.827], [2.275, 6.243, 3.182], [10.453, 11.172, 9.076], [8.585, 8.721, 2.762], [6.525, 7.194, 2.155], [1.279, 6.235, 0.16], [0.111, 0.03, 0.511], [8.473, 5.933, 3.27], [10.92, 4.143, 2.257], [7.085, 9.035, 11.015], [10.674, 4.251, 8.07], [11.06, 6.212, 3.724], [1.101, 8.912, 0.169], [7.416, 2.7, 0.107], [5.49, 0.581, 1.332], [5.879, 4.583, 10.222], [6.172, 9.806, 2.404], [1.39, 8.154, 6.454], [7.88, 4.737, 7.381], [3.014, 1.765, 1.255], [6.715, 9.02, 8.12], [10.328, 8.32, 5.023], [5.756, 10.73, 4.887], [6.299, 1.879, 3.561], [11.158, 10.288, 6.592], [1.175, 2.634, 10.883], [4.849, 10.394, 10.582], [10.463, 1.202, 5.949], [7.708, 5.352, 0.731], [3.657, 4.304, 4.502], [5.076, 11.226, 7.681], [10.469, 6.0, 9.954], [0.61, 1.885, 8.273], [9.185, 1.868, 7.96], [6.322, 4.51, 2.773], [2.294, 10.588, 1.758], [2.918, 6.671, 8.636], [3.052, 6.246, 5.938], [7.866, 11.04, 6.688], [8.567, 3.224, 3.209], [3.628, 1.745, 6.018], [4.624, 6.856, 4.052], [9.3, 9.262, 7.924], [3.231, 9.484, 8.173], [1.363, 3.189, 6.07], [3.122, 3.711, 8.145]], "Si": [[3.336, 5.905, 4.371], [7.217, 5.748, 2.205], [6.987, 8.52, 2.959], [2.503, 3.046, 0.435], [6.577, 4.637, 6.477], [7.287, 4.254, 10.941], [0.865, 10.085, 1.213], [5.589, 7.37, 5.238], [2.395, 0.778, 2.368], [6.998, 3.319, 3.66]], "Sr": [[9.977, 1.612, 1.756], [1.442, 4.829, 9.438], [1.556, 0.442, 5.386]], "Ta": [[0.947, 5.65, 1.92], [3.805, 11.01, 9.278], [4.782, 3.326, 9.182], [10.29, 8.062, 3.157], [6.168, 10.19, 6.712], [8.18, 1.982, 9.668], [9.875, 4.666, 3.731], [5.442, 0.258, 3.196], [6.779, 10.83, 0.362], [3.048, 7.8, 7.284], [0.344, 1.012, 10.048], [10.973, 2.806, 6.878], [9.251, 5.48, 8.515], [9.684, 11.267, 7.349], [11.249, 7.657, 10.617], [3.296, 3.459, 6.236], [10.873, 8.361, 6.975], [8.057, 8.612, 9.458]]}}, "structure_relaxed_by_dft": {"cubic_cell_side_angstrom": 11.286, "positions_angstrom": {"O": [[9.644, 8.605, 10.588], [4.19, 1.565, 9.433], [5.207, 3.995, 7.122], [6.763, 8.252, 4.541], [7.53, 0.189, 9.976], [6.232, 6.143, 6.036], [3.542, 3.722, 10.705], [10.134, 3.935, 5.381], [1.991, 0.021, 9.837], [8.474, 4.112, 9.804], [9.899, 6.688, 7.184], [6.514, 2.484, 8.813], [6.948, 3.738, 5.178], [7.951, 6.803, 9.26], [9.911, 1.891, 10.581], [3.589, 0.53, 3.507], [0.026, 9.504, 2.536], [1.054, 1.192, 3.136], [10.75, 7.068, 1.491], [2.068, 4.151, 1.542], [4.842, 8.381, 6.27], [8.158, 0.013, 1.353], [0.345, 8.069, 8.799], [2.269, 6.246, 3.188], [10.392, 11.143, 9.079], [8.562, 8.722, 2.728], [6.493, 7.188, 2.124], [1.288, 6.213, 0.154], [0.115, 0.034, 0.508], [8.446, 5.941, 3.257], [10.899, 4.137, 2.25], [7.071, 9.0, 11.027], [10.647, 4.235, 8.06], [11.035, 6.203, 3.717], [1.119, 8.888, 0.166], [7.365, 2.683, 0.102], [5.445, 0.593, 1.322], [5.865, 4.599, 10.177], [6.139, 9.786, 2.386], [1.396, 8.11, 6.41], [7.862, 4.701, 7.373], [3.011, 1.759, 1.259], [6.691, 9.007, 8.112], [10.296, 8.316, 5.009], [5.745, 10.691, 4.87], [6.28, 1.877, 3.542], [11.158, 10.258, 6.611], [1.174, 2.633, 10.863], [4.846, 10.353, 10.555], [10.437, 1.185, 5.927], [7.705, 5.332, 0.729], [3.657, 4.277, 4.464], [5.056, 11.221, 7.653], [10.435, 5.983, 9.946], [0.608, 1.861, 8.243], [9.162, 1.871, 7.93], [6.286, 4.509, 2.759], [2.306, 10.561, 1.758], [2.927, 6.647, 8.631], [3.063, 6.198, 5.931], [7.848, 11.014, 6.666], [8.543, 3.233, 3.175], [3.602, 1.733, 6.017], [4.633, 6.831, 4.038], [9.275, 9.234, 7.911], [3.213, 9.467, 8.128], [1.351, 3.208, 6.051], [3.105, 3.706, 8.124]], "Si": [[3.345, 5.881, 4.352], [7.188, 5.743, 2.191], [6.968, 8.507, 2.932], [2.506, 3.043, 0.443], [6.565, 4.619, 6.461], [7.261, 4.242, 10.91], [0.876, 10.065, 1.209], [5.594, 7.352, 5.225], [2.392, 0.78, 2.376], [6.974, 3.315, 3.639]], "Sr": [[9.973, 1.61, 1.766], [1.432, 4.813, 9.407], [1.564, 0.416, 5.4]], "Ta": [[0.952, 5.636, 1.924], [3.797, 10.981, 9.254], [4.769, 3.327, 9.151], [10.261, 8.053, 3.147], [6.145, 10.164, 6.697], [8.165, 1.969, 9.65], [9.842, 4.666, 3.716], [5.418, 0.257, 3.185], [6.741, 10.805, 0.361], [3.05, 7.765, 7.267], [0.344, 1.017, 10.014], [10.928, 2.804, 6.844], [9.219, 5.468, 8.5], [9.654, 11.238, 7.337], [11.235, 7.625, 10.605], [3.284, 3.458, 6.212], [10.861, 8.336, 6.967], [8.038, 8.613, 9.453]]}}, "run_times": ["melt and quench on the learned potential PET-MAD-S 1.6 (with VASP's single points, to correct its pressure), 6 runs (96 to 99 atoms): 4,209 to 9,632 s each on 4 vCPUs (AMD EPYC, Intel Xeon).", "r²SCAN+rVV10 relaxation in VASP, 6 runs (96 to 99 atoms): 446 to 1,590 s each on 16 vCPUs (AMD EPYC).", "r²SCAN response to a field in VASP, 4 runs (96 to 99 atoms): 1,288 to 2,613 s each on 16 vCPUs (AMD EPYC, Intel Xeon).", "r²SCAN response to a field in VASP (again, by damped steps, as the Born charges had missed their sum rule), 2 runs (96 to 99 atoms): 2,169 to 3,886 s each on 16 vCPUs (AMD EPYC, Intel Xeon).", "r²SCAN+rVV10 force constants in VASP, 4 runs (96 to 99 atoms): 541 to 961 s each on 16 vCPUs (AMD EPYC).", "r²SCAN+rVV10 elastic constants in VASP, 6 runs (96 to 99 atoms): 895 to 1,697 s each on 16 vCPUs (AMD EPYC, Intel Xeon).", "HSE06 levels in VASP, 4 runs (96 to 99 atoms): 265 to 303 s each on 16 vCPUs (AMD EPYC, Intel Xeon).", "r²SCAN optical spectrum in VASP, 4 runs (96 to 99 atoms): 664 to 1,062 s each on 16 vCPUs (AMD EPYC)."]}